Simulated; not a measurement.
{"formula": "K3NaMnCl6", "space_group": "R-3c", "property": "band gap", "method": {"name": "HSE06, without phonons or spin–orbit coupling", "program": "dft", "known_error": "We have no test on such salts of divalent manganese, and in our tests on ten ionic halides without moments, to which it gave 4 to 6 eV, HSE06 was 1.1 to 2.6 eV narrower than the measured band gap."}, "notes": ["Excitations within a partly filled d shell can absorb light far below this gap.", "Coordinates of k are in the reciprocal axes of the conventional cell.", "The remaining notes are on the crystal's structure and ground state.", "r²SCAN+U+rVV10 can choose the wrong magnetic order, or give one to a crystal that really has none."], "caution": "The crystal's structure or ground state is in some doubt; see the notes after the results.", "structure": {"cell": {"a": 11.932, "c": 13.778}, "sites": [["K", "18e", 0.3793, 0, 0.25], ["Na", "6a", 0, 0, 0.25], ["Mn", "6b", 0, 0, 0], ["Cl", "36f", 0.0282, 0.1834, 0.3898]], "relaxed_in": "r²SCAN+U+rVV10 (U = 1.7 eV on Mn)", "starting_structure": "a measured one from the Crystallography Open Database"}, "values": {"band_gap_eV": 5.5, "gap_type": "indirect", "valence_top_at": "zone-boundary point k = (0, 1, 0.5)", "conduction_bottom_at": "Γ", "least_direct_gap_eV": 5.67, "least_direct_gap_at": "zone-boundary point k = (0, 1, 0.5)", "sizes_of_the_largest_moments_within_atomic_spheres_μB": {"Mn": 4.5}}, "ground_state": {"method": "r²SCAN+U+rVV10", "program": "dft", "energy_above_hull_meV_per_atom": 0, "band_gap_eV": 4.76, "magnetic_order": "antiferromagnetic", "kind_of_order_is_decided_in_this_method": false}, "notes_on_the_results": {"notes": ["The remaining notes are on the crystal's structure and ground state.", "The magnetic order is undecided, since the lowest states are too close to rank with confidence.", "The gap depends on the order: in r²SCAN+U+rVV10 and on the same k-points, another state, with a net moment of 5.0 μB per formula unit, has a gap that is 0.17 eV narrower."]}, "run_times": {"this_property": ["HSE06 single point with band energies (22 atoms, 3×3×3 k-mesh, bands at 4 k-points, spin-polarised): 86 s on 16 vCPUs (AMD EPYC)."]}}